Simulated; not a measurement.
{"formula": "C24H26Co", "space_group": "P-1", "property": "refractive index and optical absorption", "method": {"name": "r²SCAN+rVV10 by independent particles, moved to HSE06's gap, without excitons, local fields, phonons or spin–orbit coupling", "program": "dft", "known_error": "We have no test on magnets, and in our tests on 54 other crystals with direct gaps over 1.2 eV, it missed the refractive index measured below the gap by 3% on average."}, "notes": ["In a magnet one shift for all transitions is crude, and those within an ion's own shell, which colour many such crystals, are missing.", "HSE06 can open a false gap in a magnetic chalcogenide, pnictide or intermetallic compound of V, Cr, Fe, Co or Ni that is really a metal, or make a real gap far too wide: in one of our tests three times the measured one.", "The onsets share the error of HSE06's gap. In our tests on 44 magnetic insulators of 3d metals, HSE06 missed the measured gap, mostly an edge of absorption, by 0.7 eV on average, and was usually too wide.", "Coordinates of k are in the reciprocal axes of the conventional cell.", "The remaining notes are on the crystal's structure and ground state.", "Without a U, the gap in r²SCAN+rVV10 of a compound with moments on an open d shell can be several times too narrow.", "r²SCAN+rVV10 can choose the wrong magnetic order, or give one to a crystal that really has none."], "caution": "Some of these results are doubtful; see the notes after them.", "structure": {"cell": {"a": 7.341, "b": 7.69, "c": 8.722, "alpha": 82.96, "beta": 69.84, "gamma": 85.72}, "sites": [["Co", "1a", 0, 0, 0], ["C", "2i", 0.0346, 0.7436, 0.3194], ["C", "2i", 0.0426, 0.281, 0.932], ["C", "2i", 0.0431, 0.7729, 0.8941], ["C", "2i", 0.0813, 0.7746, 0.1477], ["C", "2i", 0.1345, 0.3442, 0.5939], ["C", "2i", 0.1645, 0.8038, 0.4005], ["C", "2i", 0.2176, 0.364, 0.8398], ["C", "2i", 0.2249, 0.8492, 0.865], ["C", "2i", 0.2399, 0.8647, 0.0216], ["C", "2i", 0.2577, 0.3956, 0.6719], ["C", "2i", 0.3501, 0.4134, 0.923], ["C", "2i", 0.3685, 0.9104, 0.7025], ["H", "2i", 0.0138, 0.2538, 0.1992], ["H", "2i", 0.118, 0.7561, 0.5305], ["H", "2i", 0.1658, 0.9474, 0.3895], ["H", "2i", 0.172, 0.3754, 0.462], ["H", "2i", 0.2758, 0.5001, 0.0178], ["H", "2i", 0.3152, 0.7575, 0.3443], ["H", "2i", 0.2968, 0.975, 0.619], ["H", "2i", 0.3582, 0.9231, 0.0415], ["H", "2i", 0.3882, 0.4642, 0.5986], ["H", "2i", 0.4022, 0.2975, 0.9844], ["H", "2i", 0.4649, 0.0041, 0.7161], ["H", "2i", 0.4767, 0.48, 0.8359], ["H", "2i", 0.4582, 0.8005, 0.6437]], "relaxed_in": "r²SCAN+rVV10", "starting_structure": "a measured one from the Crystallography Open Database"}, "values": {"refractive_index_at_long_wavelengths": 1.82, "electronic_permittivity": 3.3, "refractive_index_at_589_nm": 1.9, "refractive_index_at_589_nm_by_polarisation": {"at 52° from b": 1.75, "at 38° from c": 1.86, "at 49° from b": 2.07}, "birefringence_at_long_wavelengths": 0.246, "birefringence_at_589_nm": 0.323, "abbe_number": null, "onset_of_direct_absorption_at_1_per_μm_eV": 2.66, "onset_above_band_gap_eV": 0.05, "onset_of_direct_absorption_at_10_per_μm_eV": 3.57, "direct_absorption_at_589_nm_per_μm": 0, "efficiency_of_an_ideal_solar_cell_0.5_μm_thick_by_direct_absorption_percent": 3.9}, "ground_state": {"method": "r²SCAN+rVV10", "program": "dft", "energy_above_hull_meV_per_atom": 123, "magnetic_order": "ferromagnetic", "kind_of_order_is_decided_in_this_method": false}, "notes_on_the_results": {"notes": ["Every transition is moved up by 1.18 eV, which makes the least direct gap 2.66 eV, as in HSE06. The band gap in HSE06 is 2.61 eV, and without phonons nothing is absorbed between the two.", "The transition across r²SCAN+rVV10's least direct gap, at a point near k = (−0.1, 0.29, 0.4), is weak: its Kane energy 2|p|²/m is 0.14 eV, as a mean over polarisations. The first transition at that point whose mean Kane energy is 1 eV or more lies 0.98 eV higher.", "Some polarisation reaches 1 per μm at 2.66 eV, but from 2.82 to 3.50 eV none does, and only at 3.72 eV do they all. The first polarisation lies at 21° from b and the last at 28° from a, 79° apart. In between, the strongest absorption falls back to 0.00 per μm, at 2.96 eV.", "Up to 10 eV, the mean ε₂, smoothed by 0.1 eV, has 6 peaks, of which the lowest in energy and the most prominent are 3.1 at 3.7 eV, 2.1 at 5.0 eV, 2.9 at 5.9 eV and 3.3 at 6.4 eV.", "The mean index rises by 0.1094 from 656 to 486 nm, for an Abbe number of 8.2, which doesn't count, since the crystal absorbs at or near those wavelengths.", "Sunlight (AM1.5G) offers 4.9 mA/cm² above the band gap of 2.61 eV, of which a film 500 nm thick on a mirror, with no reflection at its front, absorbs 1.8. With only the radiative loss of a perfect absorber with that gap, a film's efficiency would be 3.9%.", "A weaker band lies below the main absorption, and the onset at 1 per μm may be either's.", "The remaining notes are on the crystal's structure and ground state.", "Its volume ends 5% smaller than in the measured structure from which it began. The calculation leaves out thermal and zero-point expansion.", "The magnetic order is undecided, since the lowest states are too close to rank with confidence. The spins lie 7.3 Å or more apart and hardly couple, so they would be paramagnetic at all but the lowest temperatures.", "The gap depends on the order: in r²SCAN+rVV10 and on the same k-points, another state, with opposed spins and no net moment, has a gap that is 0.08 eV wider."]}, "run_times": {"this_property": ["HSE06 single point with band energies (51 atoms, 18 k-points, bands at 8 k-points, spin-polarised): 90 s on 16 vCPUs (AMD EPYC).", "r²SCAN+rVV10 single point with independent-particle optics (51 atoms, 96 k-points, 48-point k-mesh for the optics, 192 bands, k·p interpolation between the k-points, spin-polarised): 73 s on 16 vCPUs (AMD EPYC).", "r²SCAN+rVV10 single point with independent-particle optics (51 atoms, 96 k-points, 1 k-point for the optics, 66 empty bands, spin-polarised): 89 s on 16 vCPUs (AMD EPYC).", "Together these used 67 vCPU-minutes."]}}